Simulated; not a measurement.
{"formula": "LaCuZn", "space_group": "P-62m", "property": "orbital make-up of the electronic states", "method": {"name": "r²SCAN, with Löwdin's projections of the states", "program": "our DFT code", "known_error": "In our tests on 61 crystals, our DFT code and VASP agreed within 0.05 eV on a centre and 1 point on a share nine times in ten, but another choice of orbitals often changes a share by 10 to 60% of itself, and typically moves a centre by 0.1 eV, or by 0.3 for an early metal's d and 0.7 for a metal's p."}, "notes": ["Our DFT code projects the states on free atoms' orbitals, made orthogonal by Löwdin's method, and our own script averages over energy, so counts and shares are approximate.", "A shell's centre is the mean energy of the middle 80% of its filled states, over all its element's atoms, and its marks are the means around their 10% and 90% points. Its count includes its share of the bonds, so a formally empty shell has one too.", "In our tests against measurement (in arXiv:1505.05245 and arXiv:2007.11150), r²SCAN put the d states of Zn and Cd 1.6 to 3.2 eV too high.", "Energies are from the Fermi level, and states are counted down to −12 eV, or −17 for La 5d and Zn 3d. A shell may have gaps between its marks, so its centre is a mean and needn't be a level. Weight in a distant band can pull a mark far out, and the centre too.", "Densities of states are of both spins, and are converged to about 5%, except beside narrow peaks and in dips. Those at the Fermi level are averaged over about 0.1 eV, so beside a steep edge they take in its tail.", "The rest of the states lies in shells that aren't named, such as most elements' outer s, or in no orbital, as between the atoms. Most metals' empty p shells aren't projected on, so their neighbours' counts and shares take in part of that weight.", "The d shell of La is wide enough to take in part of the neighbours' states, so its weight in the filled states and at the Fermi level can be too high.", "The f shell of La is empty in the free atom, so its count is mixed in from other states, and its weight in the filled states and at the Fermi level depends much on the projection."], "structure": {"cell": {"a": 7.28, "c": 4.102}, "sites": [["La", "3f", 0.4189, 0, 0], ["Cu", "1a", 0, 0, 0], ["Cu", "2d", "1/3", "2/3", 0.5], ["Zn", "3g", 0.7761, 0, 0.5]], "relaxed_in": "r²SCAN", "starting_structure": "a calculated one from the Alexandria database"}, "values": {"filled_shells": {"La 5d": {"electrons_per_atom": 2.6, "centre_eV": -2.04, "lower_mark_eV": -4.8, "upper_mark_eV": -0.3}, "La 4f": {"electrons_per_atom": 0.2, "centre_eV": -1.46, "lower_mark_eV": -3.9, "upper_mark_eV": -0.1}, "Cu 3d": {"electrons_per_atom": 9.7, "centre_eV": -3.37, "lower_mark_eV": -3.8, "upper_mark_eV": -2.9}, "Zn 3d": {"electrons_per_atom": 10.0, "centre_eV": -7.2, "lower_mark_eV": -7.5, "upper_mark_eV": -7.0}}, "states_at_the_fermi_level_per_eV_per_atom": 0.82, "mean_states_per_eV_per_atom_in_ranges_from_the_fermi_level": {"−1.5 to 0 eV": 0.51, "−0.3 to 0 eV": 0.61, "0 to 0.3 eV": 0.86, "0 to 1.5 eV": 0.71}, "shares_at_the_fermi_level_percent": {"La 5d": 54, "La 4f": 7, "Cu 3d": 4, "the rest": 34}, "states_at_the_fermi_level_per_eV_per_atom_of_its_element": {"La 5d": 1.34, "La 4f": 0.18, "Cu 3d": 0.094, "Zn 3d": 0.01}}, "ground_state": {"method": "r²SCAN", "program": "our DFT code", "energy_above_hull_meV_per_atom": 38, "magnetic_order": "none"}, "notes_on_the_results": {"notes": ["Within 1.5 eV of the Fermi level the density of states, per eV and atom and averaged over about 0.1 eV, is highest (0.91) at +0.45 eV. It stays above half of that from −1.03 to +0.78 eV. Within 1.5 eV of the Fermi level it is lowest (0.20) at −1.35 eV.", "The remaining notes are on the crystal's structure and ground state.", "Another structure of this formula, one from Alexandria in space group Pnma, lies 31 meV per atom below the crystal."]}, "run_times": {"this_property": ["Our DFT code, r²SCAN single point with density of states (9 atoms, 324 k-points, 1,936-point k-mesh for the density of states): 44 s on 16 vCPUs (Intel Xeon)."]}}